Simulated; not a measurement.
{"formula": "Ti5Si3", "space_group": "P6_3/mcm", "property": "dilute substitutional solute", "of": {"solute": "Ba"}, "method": {"name": "r²SCAN supercell, relaxed in a fixed cell and corrected for its strain", "program": "dft", "known_error": "In pure non-magnetic metals, plain r²SCAN missed 22 measured heats of solution by 0.13 eV on average and up to 0.5, 32 changes of volume by 0.6 Å³ and up to 3.8, with transition metals' the worst, and 18 bindings with a vacancy by 0.07 eV and up to 0.2, and all three heats at saturation were 0.3 to 0.7 eV too high; no compound was checked."}, "notes": ["One atom of Ba took the place of one of Ti or Si in a supercell of 96 atoms that repeats every 10.2 Å, and the atoms were relaxed in the fixed cell. Each of three unlike sites was calculated.", "No site between the atoms was calculated. Each relaxation kept its starting symmetry, so a lower form with less would have been missed. Zero-point motion and the entropy of vibrations are left out.", "An element's sites are numbered in the order in which the structure lists them."], "values": {"replaces": "Ti", "site": ["Ti", "6g", 0.2506, 0, 0.25], "heat_of_solution_from_its_element_eV": 4.19, "chemical_potential_of_the_replaced_atom_for_that_heat_from_its_element_eV": -0.71, "heat_of_solution_at_saturation_eV": 4.39, "change_of_volume_Å3_per_solute_atom": 16.8}, "structure": {"cell": {"a": 7.445, "c": 5.112}, "sites": [["Ti", "4d", "1/3", "2/3", 0], ["Ti", "6g", 0.2506, 0, 0.25], ["Si", "6g", 0.6081, 0, 0.25]], "relaxed_in": "r²SCAN", "starting_structure": "a measured one from the Crystallography Open Database"}, "ground_state": {"method": "r²SCAN", "program": "dft", "energy_above_hull_meV_per_atom": 0, "magnetic_order": "none"}, "notes_on_the_results": {"notes": ["Its heat of solution on Ti2 is 4.19 eV, counted from bcc Ba (space group Im-3m). That is for the growth of the host that favours the solute most, with a chemical potential, counted from the element at 0 K, of −0.71 eV for Ti, in equilibrium with solid Ti₅Si₄ from the Materials Project. It would be 5.11 eV on Si and 6.66 eV on Ti1, in the growth that favours each. At saturation the heat on Ti2 is 4.39 eV, with chemical potentials, counted from the elements at 0 K, of −0.20 eV for Ba and −0.71 eV for Ti, in equilibrium with solid Ba₂Si from the Materials Project and solid Ti₅Si₄ from the Materials Project. The higher that is, the less dissolves.", "Relaxing moves the nearest atoms: 5 Si by between 0.04 Å inwards and 0.25 Å outwards. By the cell's stress and the host's bulk modulus, each atom of Ba would swell the crystal by 16.8 Å³, or 110% of a mean atom's volume. For the fixed cell's strain, 0.06 eV has been taken off its energy there. For so large a misfit, larger cells changed the heats by up to 0.2 eV in our tests. No moment was put on the solute."]}, "run_times": {"this_property": ["Choice of a supercell: 2 s on 16 vCPUs (Intel Xeon).", "r²SCAN single point, 8 runs: from 11 s (16 atoms, 900 k-points) to 4.9 min (96 atoms, 3×3×3 k-mesh, spin-polarised) on 16 vCPUs (AMD EPYC), summing to 21 min.", "r²SCAN single point (96 atoms, 150 k-points, spin-polarised): 12 min on 32 vCPUs (AMD EPYC).", "r²SCAN relaxation in a fixed cell, 7 runs (96 atoms, 3×3×3 k-mesh): from 98 s (4 steps) to 6.8 min (spin-polarised, 6 steps) on 16 vCPUs (AMD EPYC), summing to 22 min.", "Together these used 18 vCPU-hours.", "Its runs, timed or not, include those on the perfect crystal, but not any shared ones behind its elements' energies and its competing phases."]}}